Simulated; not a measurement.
{"formula": "MgAuO2", "space_group": "Cmmm", "property": "Bader charges", "method": {"name": "r²SCAN, with Bader's analysis of the density", "program": "our DFT code", "known_error": "In our tests on over 100 crystals, our DFT code's and VASP's mean charges of an element differed by 0.01 e in the median, and by about 0.3 e at most, in perchlorates, where our DFT code's match a calculation with all the electrons."}, "notes": ["Sites are numbered by element in the order of the structure's list, and are given only where an element's atoms differ by 0.05 e or more.", "A Bader charge is not an oxidation state: in a salt it's usually smaller, and in an alloy it also counts how the atoms share the space.", "Our own script averages the atoms' charges, and gives any maximum of the density on a bond between two like atoms of a non-metal or metalloid to those atoms.", "Electrons between the atoms, as in an electride, count as an atom's unless the density has a maximum there.", "The values leave out spin–orbit coupling."], "caution": "The crystal's structure or ground state is in some doubt; see the notes after the results.", "structure": {"cell": {"a": 5.648, "b": 11.21, "c": 3.03}, "sites": [["Mg", "4e", 0.25, 0.25, 0], ["Au", "2c", 0.5, 0, 0.5], ["Au", "2d", 0, 0, 0.5], ["O", "4i", 0, 0.1175, 0], ["O", "4j", 0, 0.3126, 0.5]], "relaxed_in": "r²SCAN", "starting_structure": "a calculated one from the Materials Project"}, "values": {"mean_charges_e": {"Mg": 1.76, "Au": 0.74, "O": -1.25}, "charges_of_unlike_sites_e": {"Au1": 0.35, "Au2": 1.13, "O1": -1.08, "O2": -1.42}, "mean_basin_volumes_Å3": {"Mg": 4.8, "Au": 17.5, "O": 12.8}}, "ground_state": {"method": "r²SCAN", "program": "our DFT code", "energy_above_hull_meV_per_atom": 66, "magnetic_order": "none"}, "notes_on_the_results": {"notes": ["The remaining notes are on the crystal's structure and ground state.", "The ground state's bands, in r²SCAN, touch or overlap only slightly, and that functional can close a real gap."]}, "run_times": {"this_property": ["Our DFT code, r²SCAN single point with Bader charges (8 atoms, 1,040 k-points): 22 s on 4 vCPUs (AMD EPYC)."]}}